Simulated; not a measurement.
{"formula": "KCu3S2", "space_group": "C2/m", "property": "relaxed structure and ground state", "method": {"name": "PBEsol", "program": "VASP 6.6.1", "in_general": "The crystal is relaxed with density functional theory in VASP, a plane-wave PAW code, using PBEsol, a GGA functional, with spin. DFT starts from a learned potential's guess (PET-MAD or PET-OMat) where that lies near the starting structure, and from the starting structure too where the guess goes far. A few collinear magnetic orders are tried wherever a moment survives, and the relaxation keeps the starting symmetry unless such an order lowers it. All this is at 0 K, for perfectly ordered crystals, without zero-point energy, spin–orbit coupling, a Hubbard U or long-range dispersion forces. VASP gives the energies, forces and stresses, and our own optimiser moves the atoms and the cell, with the stress corrected for the finite cutoff."}, "structure": {"cell": {"a": 14.357, "b": 3.825, "c": 8.154, "beta": 113.08}, "sites": [["K", "4i", 0.1357, 0, 0.0465], ["Cu", "4i", 0.0609, 0, 0.4069], ["Cu", "4i", 0.3113, 0, 0.5756], ["Cu", "4i", 0.4077, 0, 0.3619], ["S", "4i", 0.193, 0, 0.6865], ["S", "4i", 0.4785, 0, 0.7657]], "relaxed_in": "PBEsol", "starting_structure": "a measured one from the Crystallography Open Database", "before_relaxation": {"space_group": "C2/m", "cell": {"a": 14.773, "b": 3.946, "c": 8.182, "beta": 113.5}, "sites": [["K", "4i", 0.1346, 0, 0.0433], ["Cu", "4i", 0.0606, 0, 0.4021], ["Cu", "4i", 0.3116, 0, 0.5735], ["Cu", "4i", 0.4036, 0, 0.3564], ["S", "4i", 0.1953, 0, 0.6847], ["S", "4i", 0.4796, 0, 0.7605]]}}, "values": {"volume_Å3_per_atom": 17.17, "density_g_per_cm3": 4.74, "formation_energy_eV_per_atom": -0.498, "band_gap_eV": 0.46, "least_direct_gap_eV": 0.51, "magnetic_order": "none"}, "measured": ["Measured at an unlisted temperature: a = 14.773 Å, b = 3.946 Å, c = 8.182 Å and β = 113.50° (Zeitschrift für Naturforschung B 32, 11, 1977; COD 7221193). The relaxed volume is 5.8% smaller. In the measured cell, the relaxed fractional coordinates put every atom within 0.06 Å of its measured place."], "notes_on_the_results": {"notes": ["Relaxed KCu₃S₂: space group C2/m, 12 atoms in the primitive cell, 17.17 Å³ per atom, 4.74 g/cm³", "Neighbours: K has 7 S at 3.15 to 3.34 Å. Cu1 has 3 S (2 at 2.31 and 1 at 2.33 Å) and 7 Cu at 2.60 to 2.83 Å. Cu2 has 2 S at 2.21 and 2.29 Å (119° apart) and 5 Cu (2 at 2.56 and 3 at 2.62 Å) [2 more S at 2.85 Å]. Cu3 has 3 S (1 at 2.25 and 2 at 2.34 Å) and 6 Cu at 2.60 to 2.83 Å [1 more S at 3.04 Å]. S1 has 4 Cu (1 at 2.21, 1 at 2.33 and 2 at 2.34 Å) and 3 K (2 at 3.20 and 1 at 3.34 Å). S2 has 4 Cu (1 at 2.25, 1 at 2.29 and 2 at 2.31 Å) and 4 K (2 at 3.15 and 2 at 3.27 Å) [SCu₄K₄ square antiprism]. The shortest K–Cu distance is 3.45 Å and K–K 3.67 Å.", "Formation energy: −0.498 eV per atom, from bcc K (space group Im-3m), fcc Cu (space group Fm-3m) and orthorhombic S₈ (space group Fddd).", "Magnetism: no moments survive from a start with parallel spins.", "Band gap (PBEsol): 0.46 eV, indirect, from the zone-boundary point k = (1, 0, −0.5) to Γ. The least direct gap is 0.51 eV, at Γ. Here k is in the reciprocal axes of the conventional cell."]}, "run_times": {"this_calculation": ["VASP, PBEsol single point, 3 runs (12 atoms): from 33 s (24 k-points, spin-polarised, light settings) to 70 s (128 k-points) on 16 vCPUs (AMD EPYC), summing to 2.5 min.", "The learned potential PET-OMat, finite-difference Hessian to precondition DFT's relaxation (12 atoms): 10 s on 4 vCPUs (Intel Xeon).", "VASP, PBEsol relaxation (12 atoms, 48 k-points, 4 steps): 1.9 min on 16 vCPUs (Intel Xeon).", "VASP, PBEsol single point with band energies (12 atoms, 108 k-points, bands at 203 k-points): 3.3 min on 16 vCPUs (Intel Xeon).", "Together these used 2.1 vCPU-hours."]}}